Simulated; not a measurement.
{"formula": "Ca2CuZn6", "space_group": "P-3m1", "property": "orbital make-up of the electronic states", "method": {"name": "r²SCAN, with Löwdin's projections of the states", "program": "our DFT code", "known_error": "In our tests on 61 crystals, our DFT code and VASP agreed within 0.05 eV on a centre and 1 point on a share nine times in ten, but another choice of orbitals often changes a share by 10 to 60% of itself, and typically moves a centre by 0.1 eV, or by 0.3 for an early metal's d and 0.7 for a metal's p."}, "notes": ["Our DFT code projects the states on free atoms' orbitals, made orthogonal by Löwdin's method, and our own script averages over energy, so counts and shares are approximate.", "A shell's centre is the mean energy of the middle 80% of its filled states, over all its element's atoms, and its marks are the means around their 10% and 90% points. Its count includes its share of the bonds, so a formally empty shell has one too.", "In our tests against measurement (in arXiv:1505.05245 and arXiv:2007.11150), r²SCAN put the d states of Zn and Cd 1.6 to 3.2 eV too high.", "Energies are from the Fermi level, and states are counted down to −12 eV, or −17 for Zn 3d. A shell may have gaps between its marks, so its centre is a mean and needn't be a level. Weight in a distant band can pull a mark far out, and the centre too.", "Densities of states are of both spins, and are converged to about 5%, except beside narrow peaks and in dips. Those at the Fermi level are averaged over about 0.1 eV, so beside a steep edge they take in its tail.", "The empty d shell of Ca is projected on for the shares, and not for the counts.", "The d shell of Ca is wide enough to take in part of the neighbours' states, so its weight at the Fermi level can be too high."], "caution": "Some of these results are doubtful; see the notes after them.", "structure": {"cell": {"a": 5.614, "c": 5.891}, "sites": [["Ca", "2d", "1/3", "2/3", 0.1395], ["Cu", "1a", 0, 0, 0], ["Zn", "6i", 0.1724, 0.8276, 0.6664]], "relaxed_in": "r²SCAN", "starting_structure": "a calculated one from the Alexandria database"}, "values": {"filled_shells": {"Cu 3d": {"electrons_per_atom": 9.8, "centre_eV": -3.07, "lower_mark_eV": -3.6, "upper_mark_eV": -2.6}, "Zn 3d": {"electrons_per_atom": 10.0, "centre_eV": -7.5, "lower_mark_eV": -7.9, "upper_mark_eV": -7.1}}, "states_at_the_fermi_level_per_eV_per_atom": 0.46, "mean_states_per_eV_per_atom_in_ranges_from_the_fermi_level": {"−1.5 to 0 eV": 0.37, "−0.3 to 0 eV": 0.43, "0 to 0.3 eV": 0.4, "0 to 1.5 eV": 0.43}, "shares_at_the_fermi_level_percent": {"Ca 3d": 30, "Cu 3d": 2, "Zn 3d": 1, "the rest": 66}, "states_at_the_fermi_level_per_eV_per_atom_of_its_element": {"Ca 3d": 0.62, "Cu 3d": 0.095, "Zn 3d": 0.007}}, "ground_state": {"method": "r²SCAN", "program": "our DFT code", "energy_above_hull_meV_per_atom": 66, "magnetic_order": "none"}, "notes_on_the_results": {"notes": ["Within 1.5 eV of the Fermi level the density of states, per eV and atom and averaged over about 0.1 eV, is highest (0.49) at +0.90 eV. Within 1.5 eV of the Fermi level it is lowest (0.26) at −1.45 eV.", "The rest of the states lies in shells that aren't named, such as most elements' outer s, or in no orbital, as between the atoms. At the Fermi level it is so large that the named shells are a poor description. Most metals' empty p shells aren't projected on, so their neighbours' counts and shares take in part of that weight."]}, "run_times": {"this_property": ["Our DFT code, r²SCAN single point with density of states, 2 runs (9 atoms, 294 k-points, 2,156-point k-mesh for the density of states): 10 to 16 s each on 16 vCPUs (AMD EPYC).", "Of these, the runs added for the analysis of the shells (methods run: r²SCAN) used 4.3 vCPU-minutes.", "Of these, the runs added for the analysis of the Fermi level (methods run: r²SCAN) used 2.7 vCPU-minutes.", "A calculation may also rest on runs that weren't added for it."]}}